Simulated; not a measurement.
{"material": "amorphous Dy₀.₉Zr₀.₁O₁.₅₅ on GaN", "family": "amorphous insulators on GaN and silicon carbide", "design": {"channel": "GaN", "host": "Dy", "guest": "Zr", "share": 0.1, "nitrogen": 0}, "what": "one cell of amorphous Dy₀.₉Zr₀.₁O₁.₅₅", "formula": "Dy34Zr4O59", "method": "Quenched from the melt with the learned potential PET-MAD, which also gave the vibrations, and relaxed with its cell in r²SCAN (our DFT code). The gap with vibrations is from one snapshot, so its difference from the gap at rest is noisy. A gap is at Γ. It passes over one filled level for every 20 anions, and up to as many empty ones that are spread over fewer than ten atoms. The optical permittivity is from r²SCAN in VASP.", "check_against_measurements": {"summary": "Barriers for holes were compared with 18 photoemission values from three groups, mostly of simple oxides on GaN. A change of insulator within one group's values was 0.63 eV off, against 1.03 eV for predicting no change, but among the metal oxides alone it was hardly better than predicting no change. Barriers for electrons failed the same check (1.6 eV off, no better than no change), and oxynitrides, the interface's own dipole and the other properties are unchecked.", "properties": {"barrier for holes": {"bar": "missed, with an error in a change of 0.63 eV, where 0.5 was allowed and predicting no change gives 1.03", "least_change_taken_as_resolved": "0.65 eV"}}, "failed": {"barrier for electrons": "an error in a change of 1.63 eV, against a bar of 0.50 and 1.60 for predicting no change"}}, "known_limit": "Against 12 measured cases on GaN and SiC, ten of this method's conduction edges were within about 0.8 eV, as often high as low. MgO's was about 3 eV too low, and that of an oxide of Al and Ti 1.5 eV too high. So a change in the barrier for electrons between insulators was no better than predicting none. Where our DFT code holds a lanthanide's 4f shell in the core, it uses pslibrary's PAW files with an added f projector. That projector was set by agreement with VASP, so a repeat in VASP isn't wholly independent.", "caveats": ["The learned potential treated Dy as Y. DFT has Dy with its 4f shell in the core, so the edges leave out any 4f levels.", "By our own rule, a cell is partly crystallised if its cations' strongest Bragg peak is over half a perfect crystal's. Glassy ones have 0.15 to 0.4 of it, and some lie between.", "The hybrid's gaps of these glasses can miss those of real films by about 2 eV either way. Silica's is 9.9 eV against a measured 8.9 (Afanas'ev and Stesmans, 2000), and MgO's barriers on GaN are 2.3 eV for holes and 0.1 for electrons, against a measured 1.2 and 2.8 (Supardan and colleagues, 2019)."], "quench_ps": 13.8, "partly_crystallised": false, "density_g_cm3": 7.761, "optical_permittivity_zz": 3.828, "gap_ev": {"r2scan": 4.009, "hse06": 4.997, "dielectric_dependent_pbe0": 5.829, "dielectric_dependent_pbe0_with_vibrations": 5.495}, "cations": {"Dy": {"anions_around": 6.059, "median_bond_angstrom": 2.284}, "Zr": {"anions_around": 6.0, "median_bond_angstrom": 2.092}}, "largest_force_left_ev_angstrom": 0.042, "structure_from_learned_potential": {"lattice_angstrom": [[11.416, 0.0, 0.0], [0.0, 11.416, 0.0], [0.0, 0.0, 11.416]], "sites_fractional": [["O", 0.2272, 0.7932, 0.3194], ["Dy", 0.7916, 0.8259, 0.0627], ["O", 0.1151, 0.8746, 0.1219], ["O", 0.2352, 0.0962, 0.1491], ["Dy", 0.8627, 0.2825, 0.1601], ["Dy", 0.2161, 0.9166, 0.4905], ["O", 0.9893, 0.125, 0.804], ["Dy", 0.6584, 0.324, 0.3701], ["O", 0.3497, 0.6215, 0.77], ["O", 0.6943, 0.9799, 0.0183], ["Dy", 0.5921, 0.6379, 0.8155], ["O", 0.0431, 0.4295, 0.845], ["O", 0.593, 0.9613, 0.3036], ["O", 0.5284, 0.8048, 0.7454], ["O", 0.3073, 0.2306, 0.7998], ["Dy", 0.9371, 0.7256, 0.6163], ["Dy", 0.7041, 0.8003, 0.3608], ["Dy", 0.1479, 0.1685, 0.3093], ["O", 0.857, 0.8892, 0.2528], ["Dy", 0.6759, 0.3227, 0.6694], ["O", 0.1526, 0.7806, 0.7941], ["O", 0.3035, 0.7825, 0.583], ["Zr", 0.1362, 0.4156, 0.0264], ["Dy", 0.071, 0.0542, 0.0396], ["O", 0.5502, 0.4394, 0.2565], ["O", 0.6927, 0.9993, 0.7661], ["O", 0.8351, 0.6591, 0.4552], ["O", 0.3969, 0.6308, 0.1385], ["O", 0.529, 0.2854, 0.7808], ["Dy", 0.9334, 0.4782, 0.4356], ["Zr", 0.3404, 0.6203, 0.9681], ["O", 0.052, 0.5632, 0.5674], ["Dy", 0.8738, 0.5116, 0.8889], ["O", 0.1953, 0.997, 0.9085], ["O", 0.263, 0.4596, 0.9088], ["O", 0.763, 0.4123, 0.5176], ["O", 0.2278, 0.4158, 0.1773], ["O", 0.5043, 0.9826, 0.5726], ["O", 0.987, 0.1466, 0.1944], ["Dy", 0.5857, 0.5792, 0.1218], ["Dy", 0.2087, 0.4028, 0.4773], ["Dy", 0.0846, 0.9689, 0.7493], ["Dy", 0.1416, 0.5717, 0.7418], ["O", 0.7692, 0.2726, 0.8221], ["O", 0.0496, 0.323, 0.4086], ["O", 0.3762, 0.789, 0.947], ["Dy", 0.4005, 0.328, 0.2229], ["O", 0.9652, 0.4286, 0.0714], ["Dy", 0.6939, 0.5879, 0.5692], ["Dy", 0.3324, 0.8462, 0.762], ["O", 0.5746, 0.2119, 0.529], ["O", 0.7458, 0.7416, 0.6765], ["O", 0.7585, 0.1772, 0.2942], ["O", 0.0383, 0.8771, 0.5821], ["O", 0.1435, 0.2442, 0.982], ["O", 0.5223, 0.5087, 0.6347], ["O", 0.1708, 0.6198, 0.0386], ["Dy", 0.0393, 0.8184, 0.2845], ["Dy", 0.6247, 0.334, 0.9506], ["O", 0.5789, 0.7175, 0.4817], ["O", 0.7369, 0.205, 0.0428], ["O", 0.7202, 0.6903, 0.2027], ["Dy", 0.3368, 0.1283, 0.9669], ["O", 0.7311, 0.4746, 0.0375], ["O", 0.3105, 0.546, 0.4088], ["Zr", 0.5038, 0.0636, 0.4121], ["O", 0.8198, 0.4208, 0.2855], ["Dy", 0.1218, 0.2664, 0.7889], ["Dy", 0.6057, 0.0991, 0.1468], ["O", 0.4987, 0.5142, 0.9392], ["Zr", 0.6513, 0.8935, 0.6396], ["O", 0.3399, 0.0136, 0.3659], ["O", 0.7601, 0.9356, 0.4938], ["O", 0.479, 0.246, 0.0558], ["Dy", 0.061, 0.7673, 0.959], ["O", 0.2254, 0.4033, 0.6637], ["Dy", 0.2339, 0.6081, 0.2454], ["O", 0.9356, 0.9286, 0.9516], ["Dy", 0.4111, 0.643, 0.5398], ["O", 0.9049, 0.6754, 0.0217], ["O", 0.297, 0.2691, 0.3807], ["O", 0.9675, 0.65, 0.7924], ["O", 0.0294, 0.6191, 0.2819], ["Dy", 0.8077, 0.0924, 0.8831], ["Dy", 0.4268, 0.1305, 0.6862], ["Dy", 0.3897, 0.4178, 0.7706], ["Dy", 0.3087, 0.9243, 0.1875], ["O", 0.6396, 0.7327, 0.9737], ["Dy", 0.8713, 0.0423, 0.364], ["O", 0.2454, 0.0216, 0.6527], ["O", 0.7248, 0.5073, 0.7607], ["O", 0.0667, 0.0018, 0.3738], ["O", 0.5214, 0.1963, 0.2946], ["Dy", 0.543, 0.902, 0.9311], ["O", 0.4516, 0.9948, 0.0788], ["Dy", 0.8744, 0.5684, 0.175], ["O", 0.4326, 0.0201, 0.8312]]}, "structure_after_r2scan": {"lattice_angstrom": [[11.379, -0.384, 0.356], [-0.384, 11.093, 0.278], [0.356, 0.278, 11.615]], "sites_fractional": [["O", 0.217, 0.7819, 0.3286], ["Dy", 0.8016, 0.8555, 0.0744], ["O", 0.1491, 0.9006, 0.1415], ["O", 0.2524, 0.132, 0.1639], ["Dy", 0.8545, 0.2845, 0.1628], ["Dy", 0.1999, 0.8975, 0.4993], ["O", 0.9974, 0.139, 0.7653], ["Dy", 0.6424, 0.3217, 0.37], ["O", 0.3496, 0.6163, 0.7796], ["O", 0.6886, 0.9962, 0.0034], ["Dy", 0.68, 0.6568, 0.8381], ["O", 0.0772, 0.4562, 0.8488], ["O", 0.5918, 0.9414, 0.2804], ["O", 0.5534, 0.8072, 0.7812], ["O", 0.3068, 0.2269, 0.7808], ["Dy", 0.9178, 0.713, 0.6203], ["Dy", 0.7073, 0.7927, 0.3579], ["Dy", 0.1321, 0.1901, 0.3081], ["O", 0.8609, 0.9058, 0.2561], ["Dy", 0.6886, 0.2761, 0.6655], ["O", 0.1438, 0.775, 0.8024], ["O", 0.2727, 0.7407, 0.5918], ["Zr", 0.1447, 0.4111, 0.0292], ["Dy", 0.0723, 0.061, 0.0592], ["O", 0.5447, 0.4263, 0.2485], ["O", 0.7177, 0.0596, 0.7254], ["O", 0.829, 0.6641, 0.4566], ["O", 0.4036, 0.6269, 0.1341], ["O", 0.5338, 0.269, 0.7805], ["Dy", 0.9227, 0.4847, 0.4275], ["Zr", 0.363, 0.6023, 0.9626], ["O", 0.0298, 0.5585, 0.5765], ["Dy", 0.8883, 0.465, 0.8788], ["O", 0.1894, 0.9961, 0.9207], ["O", 0.3022, 0.4239, 0.9347], ["O", 0.7444, 0.4045, 0.5158], ["O", 0.2047, 0.3891, 0.1885], ["O", 0.4944, 0.9479, 0.5933], ["O", 0.976, 0.1535, 0.2037], ["Dy", 0.5908, 0.5835, 0.1243], ["Dy", 0.1957, 0.3889, 0.4858], ["Dy", 0.0845, 0.9675, 0.7614], ["Dy", 0.1584, 0.598, 0.7162], ["O", 0.7959, 0.3035, 0.8149], ["O", 0.0312, 0.32, 0.4181], ["O", 0.3464, 0.7853, 0.9438], ["Dy", 0.3895, 0.3054, 0.2222], ["O", 0.9647, 0.4297, 0.0584], ["Dy", 0.6611, 0.5713, 0.5699], ["Dy", 0.3528, 0.8312, 0.7471], ["O", 0.5725, 0.1855, 0.5283], ["O", 0.7309, 0.7498, 0.6567], ["O", 0.7423, 0.1731, 0.2972], ["O", 0.0259, 0.8756, 0.6055], ["O", 0.1262, 0.2386, 0.9751], ["O", 0.4801, 0.4862, 0.5771], ["O", 0.1864, 0.6012, 0.0416], ["Dy", 0.0305, 0.8096, 0.2727], ["Dy", 0.6202, 0.3526, 0.9339], ["O", 0.5676, 0.7053, 0.4655], ["O", 0.7393, 0.2299, 0.0339], ["O", 0.7331, 0.6883, 0.2045], ["Dy", 0.3457, 0.1329, 0.9563], ["O", 0.7449, 0.5077, 0.0093], ["O", 0.2949, 0.5267, 0.3864], ["Zr", 0.534, 0.0333, 0.4165], ["O", 0.8117, 0.4267, 0.2791], ["Dy", 0.13, 0.2805, 0.7878], ["Dy", 0.6004, 0.1051, 0.1387], ["O", 0.5245, 0.5308, 0.9446], ["Zr", 0.6528, 0.9123, 0.6493], ["O", 0.3625, 0.9848, 0.4026], ["O", 0.7197, 0.9569, 0.4773], ["O", 0.4852, 0.2478, 0.0521], ["Dy", 0.1454, 0.7915, 0.9856], ["O", 0.2344, 0.4238, 0.6612], ["Dy", 0.2271, 0.6018, 0.2373], ["O", 0.9326, 0.9771, 0.96], ["Dy", 0.3936, 0.6331, 0.4983], ["O", 0.966, 0.752, 0.0896], ["O", 0.2834, 0.2578, 0.3947], ["O", 0.878, 0.6413, 0.8006], ["O", 0.0239, 0.603, 0.2815], ["Dy", 0.8183, 0.1111, 0.8764], ["Dy", 0.4193, 0.1192, 0.6739], ["Dy", 0.4072, 0.4226, 0.751], ["Dy", 0.3136, 0.9535, 0.2243], ["O", 0.6526, 0.7515, 0.9983], ["Dy", 0.8731, 0.0529, 0.3643], ["O", 0.2539, 0.9927, 0.6574], ["O", 0.6561, 0.4871, 0.7462], ["O", 0.0701, 0.9989, 0.3734], ["O", 0.5079, 0.1749, 0.2986], ["Dy", 0.5278, 0.8926, 0.9512], ["O", 0.4399, 0.9989, 0.08], ["Dy", 0.883, 0.5771, 0.1526], ["O", 0.4364, 0.0151, 0.8305]]}, "run_times": ["r²SCAN and HSE06 on the channel's crystal in our DFT code (4 atoms): 11 s on 16 vCPUs (Intel Xeon).", "melt, quench and vibrations of the glass with PET-MAD, 6 runs (97 atoms): 783 to 2,592 s each on 4 vCPUs (AMD EPYC, Intel Xeon).", "r²SCAN relaxation of the glass in our DFT code, 6 runs (97 atoms): 137 to 662 s each on 16 vCPUs (AMD EPYC, Intel Xeon).", "levels of the glass in our DFT code, once with HSE06 and twice with dielectric-dependent PBE0, 6 runs (97 atoms): 318 to 1,573 s each on 16 vCPUs (Intel Xeon).", "melt and quench of the insulator on the channel with PET-MAD, 10 runs (279 atoms): 537 to 4,235 s each on 16 vCPUs (AMD EPYC, Intel Xeon).", "r²SCAN relaxation of the stack in our DFT code, 10 runs (369 atoms): 429 to 1,408 s each on 16 vCPUs (Intel Xeon)."]}